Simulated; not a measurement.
{"reaction": "P(OEt)3 + NH3 → P(NH2)(OEt)2 + EtOH", "what": "Exchange of OEt in triethoxyphosphine with NH3, in the gas", "ligands": {"OEt": "ethoxo", "NH2": "amido"}, "about": "Each species is calculated as one uncharged molecule in vacuum, in its lowest form found, whatever its form in a real solid, liquid or vapour. Molecules are chosen to fill series, and some have never been made.", "series": ["Exchange of OEt in M(OEt)3 with NH3, in the gas", "Exchange of X in PX3 with NH3, in the gas"], "method": {"program": "The DFT code, in Gaussian basis sets, with all electrons and scalar relativity (X2C).", "structures": "Shapes, conformers and spins were searched with the learned potential OrbMol-v2. The lowest few of each spin were then relaxed in PBE0-D3(BJ), which also gave the harmonic vibrations. That used x2c-TZVPPall on C and H, and the energies' basis on other atoms.", "energies": "Single points on those structures, each with a search for lower electronic states, in x2c-TZVPPall (quadruple zeta from K on) with added diffuse functions, and with no counterpoise correction. Open shells are unrestricted, and so is a singlet where that lowers it. Each species has the spin that is lowest in ωB97M-V, which is the main method. ωB97M(2) is a double hybrid.", "CCSD(T)": "On restricted Hartree–Fock orbitals, in x2c-TZVPPall, plus MP2's change on going to x2c-QZVPPall with added diffuse functions. Hf to Hg instead have cc-pwCVTZ-PP and cc-pwCVQZ-PP, with core potentials. The valence is correlated, with any shells just under it, and the rest is frozen. It isn't extrapolated to a complete basis.", "thermal_terms": "An ideal gas at 1 bar, of rigid rotors with PBE0-D3(BJ)'s unscaled harmonic vibrations. The entropy of modes under about 100 cm⁻¹ is damped by Grimme's formula. Only one conformer counts, so entropies and free energies of floppy molecules are rough. All the methods share these terms, and the spin–orbit shift.", "charges_and_bond_orders": "Intrinsic charges and spin populations come from the DFT code's own form of intrinsic atomic orbitals, and bond orders are Wiberg–Mayer indices in similar orbitals.", "spin_orbit_coupling": "Only degenerate radicals' first-order lowering is counted, from their PBE0 orbitals, or for a free atom from the DFT code's built-in PBE atom."}, "check_against_measurements": "This reaction counts as unchecked, as the check had too few cases like it. On 30 measured exchange enthalpies (nearly all the mean, per ligand, of replacing all of a centre's halides, methyls or hydrides with HF or water), ωB97M-V is off by a mean of 5 kJ/mol (11%), and passes the marks that were set beforehand.", "check_of_the_search": "Of 139 random reactions that were searched again, with 2.5 times the effort and other random starts, 0 of 263 species and 2 of 32 saddles came out over 4 kJ/mol lower. The largest fall in a barrier was 41 kJ/mol (13%). The reaction enthalpies moved by a mean of 0.1 kJ/mol (0.04%). That leaves out 1 whose repeat hadn't ended.", "products_less_reactants": {"enthalpy_at_298_K_kJ_per_mol": {"ωB97M-V": 39.1, "PBE0-D3(BJ)": 35.1, "r²SCAN-D4": 40.5, "ωB97M(2)": 40.5, "CCSD(T)": 41.5}, "agreement": "The 5 values agree on its sign. They span 6 kJ/mol, or 16% of ωB97M-V's.", "its_parts_kJ_per_mol": {"ωB97M-V electronic energy": 39.7, "spin–orbit shift": 0.0, "PBE0-D3(BJ) zero-point energy": 1.9, "heating to 298 K": -2.6}, "PBE0-D3(BJ)_entropy_at_298_K_J_per_mol_K": 29, "ωB97M-V_Gibbs_energy_at_1_bar_kJ_per_mol": {"298 K": 30, "500 K": 22, "700 K": 13}, "D3(BJ)_dispersion's_part_of_PBE0's_value_kJ_per_mol": 4.4}, "barrier": {"path": "One step, in the reactant's spin, in which one molecule of the co-reactant binds to the centre, and passes a hydrogen to the leaving ligand's donor atom. No other mechanism was searched, and one may be faster. Any complex of the two reactants isn't calculated here. Where a Lewis acid meets a base such as NH3 or H2O, the barrier from their complex can be higher by 100 kJ/mol or more.", "search": "It's the lowest found in 48 tries with the learned potential OrbMol-v2, refined in PBE0-D3(BJ). It was followed downhill to both sides in PBE0-D3(BJ) too.", "check_against_measurements": "This kind of step is unchecked, as the check had no such case. A check on 9 measured activation energies (of β-hydride elimination from alkyls of B, Al and Ga, and of the decay of SiH4, Si2H6 and GeH4) missed its marks, as only 5 gave a saddle in PBE0. With ωB97M-V added for such saddles, 9 of the same cases give one, and ωB97M-V is off by a mean of 10 kJ/mol (6.3%), and most on Si2H6, whose saddle lies under its products. Its changes between like molecules are 83% off, and too few are clear for a verdict.", "from_the_separate_reactants_to_the_saddle_without_tunnelling": {"enthalpy_at_298_K_kJ_per_mol": {"ωB97M-V": 205.9, "PBE0-D3(BJ)": 196.1, "r²SCAN-D4": 193.7, "ωB97M(2)": 209.5, "CCSD(T)": 211.4}, "agreement": "The 5 values agree on its sign. They span 18 kJ/mol, or 9% of ωB97M-V's.", "its_parts_kJ_per_mol": {"ωB97M-V electronic energy": 207.1, "spin–orbit shift": 0.0, "PBE0-D3(BJ) zero-point energy": 4.0, "heating to 298 K": -5.2}, "PBE0-D3(BJ)_entropy_at_298_K_J_per_mol_K": -163, "ωB97M-V_Gibbs_energy_at_1_bar_kJ_per_mol": {"298 K": 254, "500 K": 287, "700 K": 319}, "D3(BJ)_dispersion's_part_of_PBE0's_value_kJ_per_mol": -9.7}, "saddle_in_PBE0-D3(BJ)": {"imaginary_wavenumber_cm⁻¹": 114, "breaking": [{"bond": "N–H", "length_Å": 1.641, "order": 0.19}, {"bond": "P–O", "length_Å": 1.996, "order": 0.39}], "forming": [{"bond": "O–H", "length_Å": 1.009, "order": 0.63}, {"bond": "P–N", "length_Å": 1.885, "order": 0.68}], "moving_hydrogen's_intrinsic_charge_e": 0.38, "centre's_intrinsic_charge_e": 1.14, "atoms_Å": "P 0.000 0.000 0.000; C 1.677 -1.765 -2.859; C 1.876 -0.814 -1.699; O 0.787 0.061 -1.555; H 0.826 -2.426 -2.679; H 2.564 -2.387 -3.003; H 1.493 -1.214 -3.784; H 2.786 -0.222 -1.855; H 2.022 -1.384 -0.769; C 1.187 3.737 0.333; C 1.118 2.425 -0.406; O 0.176 1.599 0.268; H 0.210 4.223 0.352; H 1.515 3.587 1.363; H 1.895 4.407 -0.160; H 0.799 2.569 -1.439; H 2.097 1.940 -0.430; C -3.232 -0.542 -2.827; C -1.889 -0.831 -2.206; O -1.624 0.098 -1.156; H -4.040 -0.659 -2.103; H -3.415 -1.234 -3.651; H -3.264 0.476 -3.218; H -1.076 -0.706 -2.917; H -1.843 -1.851 -1.811; N -1.471 0.098 1.174; H -2.160 -0.028 -0.310; H -1.364 -0.615 1.883; H -1.601 0.997 1.622"}}, "rates": {"method": "Transition-state theory for this one path, with no tunnelling or recrossing, for a free precursor molecule in 100 Pa of the co-reactant. It's capped where the step or its reverse would outrun the collisions of hard spheres 5 Å across. Where the two bind by over about 90 kJ/mol, most of the precursor can be held as their complex, and reacts more slowly than this. It's the forward rate alone, in the high-pressure limit, so a small molecule at a reactor's pressure can be far slower, and a surface far faster. The rates aren't checked against measurements, and an error of 10 kJ/mol changes one 8-fold at 300 °C. The methods share their entropies, whose error can be tenfold too, and isn't in the spread.", "200 °C": {"log10_of_the_rate_per_s": {"ωB97M-V": -21.2, "PBE0-D3(BJ)": -20.1, "r²SCAN-D4": -19.9, "ωB97M(2)": -21.6, "CCSD(T)": -21.8}, "spread_across_methods_in_powers_of_ten": 2.0, "in_ωB97M-V": {"set_by": "the saddle", "ΔH_kJ_per_mol": 206, "log10_of_the_prefactor_of_exp(−ΔH/RT)_per_s": 1.6}}, "300 °C": {"log10_of_the_rate_per_s": {"ωB97M-V": -17.2, "PBE0-D3(BJ)": -16.3, "r²SCAN-D4": -16.1, "ωB97M(2)": -17.5, "CCSD(T)": -17.7}, "spread_across_methods_in_powers_of_ten": 1.6, "in_ωB97M-V": {"set_by": "the saddle", "ΔH_kJ_per_mol": 207, "log10_of_the_prefactor_of_exp(−ΔH/RT)_per_s": 1.7}}, "400 °C": {"log10_of_the_rate_per_s": {"ωB97M-V": -14.3, "PBE0-D3(BJ)": -13.5, "r²SCAN-D4": -13.3, "ωB97M(2)": -14.6, "CCSD(T)": -14.7}, "spread_across_methods_in_powers_of_ten": 1.4, "in_ωB97M-V": {"set_by": "the saddle", "ΔH_kJ_per_mol": 208, "log10_of_the_prefactor_of_exp(−ΔH/RT)_per_s": 1.8}}}, "species": [{"species": "P(OEt)3", "name": "triethoxyphosphine", "formula": "C6H15O3P", "spin": "singlet", "starts_relaxed": {"by the learned potential": 48, "by DFT, until clearly higher": 3}, "in_PBE0-D3(BJ)": {"bonds_to_the_centre": [{"ligand": "OEt", "count": 1, "distances_Å": {"P–O": 1.609}, "bond_order": 0.87, "relaxed_force_constant_N_per_m": 453, "ligand's_intrinsic_charge_e": -0.4}, {"ligand": "OEt", "count": 1, "distances_Å": {"P–O": 1.628}, "bond_order": 0.81, "relaxed_force_constant_N_per_m": 429, "ligand's_intrinsic_charge_e": -0.42}, {"ligand": "OEt", "count": 1, "distances_Å": {"P–O": 1.642}, "bond_order": 0.8, "relaxed_force_constant_N_per_m": 389, "ligand's_intrinsic_charge_e": -0.43}], "angles_degrees": {"O–P–O": [96, 98, 104]}, "centre's_charge_e": {"intrinsic": 1.24, "Bader": 2.3}, "dipole_moment_D": 1.52, "highest_filled_level_eV": -6.83, "orbital_gap_eV": 6.71, "zero_point_energy_kJ_per_mol": 562.6, "entropy_at_298_K_J_per_mol_K": 482, "strongest_harmonic_infrared_bands_[cm⁻¹,km/mol]": [[738, 126], [794, 88], [959, 151], [1080, 264], [1094, 302]], "atoms_Å": "P 0.000 0.000 0.000; C 1.213 1.143 -3.532; C 0.929 1.404 -2.077; O 0.747 0.145 -1.418; H 2.099 0.518 -3.648; H 1.385 2.086 -4.055; H 0.372 0.636 -4.008; H 0.029 2.011 -1.951; H 1.759 1.928 -1.598; C 1.471 2.233 2.816; C 0.378 1.449 2.138; O 0.758 1.206 0.788; H 2.405 1.670 2.819; H 1.641 3.179 2.299; H 1.194 2.450 3.849; H 0.208 0.495 2.652; H -0.566 2.003 2.146; C -2.718 0.089 -2.152; C -2.542 0.022 -0.653; O -1.423 0.790 -0.224; H -2.821 1.124 -2.480; H -3.614 -0.458 -2.452; H -1.860 -0.351 -2.664; H -2.424 -1.019 -0.327; H -3.414 0.433 -0.141"}}, {"species": "NH3", "name": "ammonia", "formula": "H3N", "smiles": "N", "spin": "singlet"}, {"species": "P(NH2)(OEt)2", "name": "aminodiethoxyphosphine", "formula": "C4H12NO2P", "spin": "singlet", "starts_relaxed": {"by the learned potential": 52, "by DFT, until clearly higher": 3}, "in_PBE0-D3(BJ)": {"bonds_to_the_centre": [{"ligand": "NH2", "count": 1, "distances_Å": {"P–N": 1.685}, "bond_order": 0.96, "relaxed_force_constant_N_per_m": 349, "ligand's_intrinsic_charge_e": -0.3}, {"ligand": "OEt", "count": 1, "distances_Å": {"P–O": 1.627}, "bond_order": 0.83, "relaxed_force_constant_N_per_m": 407, "ligand's_intrinsic_charge_e": -0.42}, {"ligand": "OEt", "count": 1, "distances_Å": {"P–O": 1.65}, "bond_order": 0.78, "relaxed_force_constant_N_per_m": 386, "ligand's_intrinsic_charge_e": -0.43}], "angles_degrees": {"N–P–O": [95, 104], "O–P–O": [101]}, "centre's_charge_e": {"intrinsic": 1.15, "Bader": 2.24}, "dipole_moment_D": 1.85, "highest_filled_level_eV": -6.77, "orbital_gap_eV": 6.56, "zero_point_energy_kJ_per_mol": 444.7, "entropy_at_298_K_J_per_mol_K": 434, "strongest_harmonic_infrared_bands_[cm⁻¹,km/mol]": [[463, 118], [758, 161], [940, 119], [1089, 233], [1112, 146]], "atoms_Å": "P 0.000 0.000 0.000; N -0.713 0.438 -1.463; H -0.392 -0.086 -2.259; H -0.804 1.423 -1.669; C -3.225 0.565 2.201; C -2.281 0.902 1.076; O -1.249 -0.079 1.039; H -2.702 0.566 3.158; H -4.033 1.298 2.248; H -3.663 -0.422 2.052; H -1.840 1.893 1.220; H -2.802 0.903 0.114; C 2.015 2.956 1.583; C 1.241 1.663 1.596; O 0.598 1.500 0.339; H 2.507 3.111 2.545; H 1.349 3.800 1.397; H 2.776 2.941 0.802; H 0.489 1.669 2.393; H 1.907 0.812 1.783"}}, {"species": "EtOH", "name": "ethanol", "formula": "C2H6O", "smiles": "CCO", "spin": "singlet"}], "run_times": ["search over shapes, conformers and spins, with the learned potential OrbMol-v2, 4 runs (4 to 25 atoms): 11 to 139 s each on 4 vCPUs (AMD EPYC).", "PBE0-D3(BJ) relaxations and vibrations, in the DFT code, 2 runs (20 to 25 atoms): 138 to 251 s each on 8 vCPUs (AMD EPYC, Intel Xeon).", "single points in four functionals, with PBE0's charges and bond orders, in the DFT code, 2 runs (20 to 25 atoms): 85 to 166 s each on 8 vCPUs (AMD EPYC).", "PBE0-D3(BJ) relaxations and vibrations, in the DFT code, 2 runs (4 to 9 atoms): 7 to 13 s each on 4 vCPUs (AMD EPYC).", "single points in four functionals, with PBE0's charges and bond orders, in the DFT code, 2 runs (4 to 9 atoms): 15 to 28 s each on 4 vCPUs (AMD EPYC).", "CCSD(T) in a triple-zeta basis, and MP2 in a quadruple-zeta one, in the DFT code (25 atoms): 26 s on one H100.", "CCSD(T) in a triple-zeta basis, and MP2 in a quadruple-zeta one, in the DFT code (4 atoms): 3 s on 4 vCPUs (AMD EPYC).", "CCSD(T) in a triple-zeta basis, and MP2 in a quadruple-zeta one, in the DFT code (20 atoms): 381 s on 16 vCPUs (AMD EPYC).", "CCSD(T) in a triple-zeta basis, and MP2 in a quadruple-zeta one, in the DFT code (9 atoms): 7 s on 8 vCPUs (AMD EPYC).", "search for the saddle point, with the learned potential OrbMol-v2 (29 atoms): 1,214 s on 4 vCPUs (AMD EPYC).", "PBE0-D3(BJ) saddle search and vibrations, in the DFT code (29 atoms): 506 s on 16 vCPUs (AMD EPYC).", "single points in four functionals, with PBE0's charges and bond orders, in the DFT code (29 atoms): 112 s on 16 vCPUs (AMD EPYC).", "CCSD(T) in a triple-zeta basis, and MP2 in a quadruple-zeta one, in the DFT code (29 atoms): 40 s on one H200."]}